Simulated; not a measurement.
{"formula": "CdZnTe2", "space_group": "P-4m2", "property": "surface energy and band edges", "of": {"face": "(1 0 0)", "terminations": ["CdTe, with ZnTe at 2.22 Å beneath it as cut", "ZnTe, with CdTe at 2.22 Å beneath it as cut"]}, "method": {"name": "r²SCAN+rVV10 on a slab, with HSE06 for the band edges that are marked so", "program": "dft", "known_error": "In our tests on ten faces, ionisation energies were on average 0.4 eV off in HSE06 and 0.8 in r²SCAN, and up to 1.1 and 1.7 too low (MgO), and seven faces' affinities 0.3 and 0.4 eV off on average, and up to 0.9 and 1.2; the surface energy is untested."}, "notes": ["The cut breaks 3.6 Cd–Te (2.80 Å) and 3.6 Zn–Te (2.65 Å) bonds per nm², for the two new faces together.", "The slab's two sides differ, so its energy and stress are their means, and any pair of numbers is in the order of the terminations.", "The slab is bare and stoichiometric. A learned potential (PET-OMat) chose its cut and starting positions, from which r²SCAN+rVV10 relaxed it, with its middle held. A reconstruction may have been missed.", "The remaining notes are on the crystal's structure and ground state.", "The gap in r²SCAN+rVV10 is typically 20 to 30% too narrow, by our tests.", "With spin–orbit coupling a gap in r²SCAN+rVV10 is usually too narrow, so it needn't be nearer the real one than the gap without."], "structure": {"cell": {"a": 4.436, "c": 6.346}, "sites": [["Cd", "1a", 0, 0, 0], ["Zn", "1c", 0.5, 0.5, 0.5], ["Te", "2g", 0, 0.5, 0.2705]], "relaxed_in": "r²SCAN+rVV10", "starting_structure": "an ordered model of a disordered alloy, made by putting other elements into a structure from the Materials Project or the Crystallography Open Database and relaxing it with the learned potential PET-OMat", "slab": {"atoms": 24, "thickness_A": 26.6, "surface_cell": {"a": 4.44, "b": 6.35, "gamma": 90.0}}}, "values": {"mean_surface_energy_J_per_m2": 0.39, "ionisation_energy_eV": [5.35, 5.44], "electron_affinity_eV": [3.97, 4.06], "ionisation_energy_hse06_eV": [5.59, 5.68], "electron_affinity_hse06_eV": [3.77, 3.86], "mean_tensile_surface_stress_averaged_over_directions_N_per_m": 0.3, "outer_atoms_move_out_from_slab_middle_A": [{"Cd": -0.57, "Te": 0.17}, {"Zn": -0.57, "Te": 0.26}]}, "ground_state": {"method": "r²SCAN+rVV10", "program": "dft", "energy_above_hull_meV_per_atom": 12, "magnetic_order": "none"}, "notes_on_the_results": {"notes": ["The values leave out spin–orbit coupling, which takes the crystal's gap from 1.38 to 1.11 eV, and can move both band edges.", "The remaining notes are on the crystal's structure and ground state.", "Another structure of this formula, one from the Materials Project in space group I-42d, lies 8 meV per atom below the crystal."]}, "run_times": {"this_property": ["The learned potential PET-OMat, first guess at the structure, which DFT may not use (4 atoms): 9 s on 4 vCPUs (AMD EPYC).", "The learned potential PET-OMat, screening and relaxations of candidate slabs, 3 runs (at most 128 atoms): from 17 s (1 face) to 1.7 min (12 faces) on 16 vCPUs (Intel Xeon), summing to 2.5 min.", "r²SCAN+rVV10 single point, 3 runs (cell with vacuum): from 23 s (24 atoms, 20 k-points) to 37 s (40 atoms, 12 k-points) on 16 vCPUs (AMD EPYC), summing to 86 s.", "r²SCAN+rVV10 single point, 13 runs: from 8 s (4 atoms, 120 k-points) to 2.1 min (28 atoms, 12 k-points, cell with vacuum) on 4 vCPUs, summing to 6.9 min.", "r²SCAN+rVV10 relaxation in a fixed cell, 2 runs (16 atoms, cell with vacuum): 34 s (9 k-points, 5 steps) and 83 s (12 k-points, 4 steps) on 4 vCPUs (Intel Xeon).", "r²SCAN+rVV10 relaxation in a fixed cell, 5 runs (cell with vacuum): from 12 s (16 atoms, 9 k-points, 5 steps) to 39 s (24 atoms, 12 k-points, 5 steps) on 16 vCPUs (AMD EPYC), summing to 2.0 min.", "r²SCAN+rVV10 relaxation in a fixed cell (28 atoms, 6 k-points, cell with vacuum, 4 steps): 4 s on one H100 GPU.", "r²SCAN+rVV10 single point with band energies, 4 runs (cell with vacuum): from 18 s (24 atoms, 16 k-points, bands at 10 k-points) to 71 s (40 atoms, 12 k-points, bands at 16 k-points) on 16 vCPUs (AMD EPYC), summing to 2.7 min.", "r²SCAN+rVV10 single point with band energies, 2 runs (4 atoms, bands at 1 k-point): 5 s (64 k-points) and 6 s (108 k-points) on 4 vCPUs (AMD EPYC).", "HSE06 single point with band energies (4 atoms, 108 k-points, bands at 2 k-points): 11 s on 16 vCPUs (AMD EPYC).", "HSE06 single point, 4 runs (cell with vacuum): from 99 s (16 atoms, 4 k-points) to 14 min (28 atoms, 4 k-points) on 16 vCPUs (AMD EPYC), summing to 20 min.", "Together these used 8.3 vCPU-hours and 4 s of an H100.", "These runs were for 4 cuts of its faces together."]}}